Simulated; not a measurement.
{"formula": "C12H24MgO2", "space_group": "P-1", "property": "spin–orbit splittings at the band edges", "method": {"name": "r²SCAN with spin–orbit coupling", "program": "dft", "known_error": "In our tests on 11 semiconductors with no atom heavier than tellurium, r²SCAN's split-off energies were typically 5% under the measured ones (in Carrier and Wei, arXiv:cond-mat/0403409), while its gaps are usually too narrow, and its spin splittings have had only one test against measurement (Sakano et al., arXiv:1205.3005)."}, "notes": ["The bands, and so the gap, were made self-consistent with spin–orbit coupling, with no atom moved.", "The crystal has an inversion, which with time reversal keeps every level twofold, so no band's spins are split.", "Coordinates of k are in the reciprocal axes of the conventional cell.", "The remaining notes are on the crystal's structure and ground state.", "The gap in r²SCAN+rVV10 is typically 20 to 30% too narrow, by our tests."], "caution": "The crystal's structure or ground state is in some doubt; see the notes after the results.", "values": {"r²SCAN_gap_without_the_coupling_eV": 3.82, "r²SCAN_gap_with_the_coupling_eV": 3.82, "valence_top_at": "zone-boundary point k = (0.5, 0, 0.5)", "conduction_bottom_at": "near k = (0, 0.17, 0)", "valence_spin_splitting_meV": 0, "valence_spin_splitting_coefficient_α_eV_Å": 0, "conduction_spin_splitting_meV": 0, "conduction_spin_splitting_coefficient_α_eV_Å": 0}, "structure": {"cell": {"a": 7.225, "b": 7.734, "c": 11.6, "alpha": 86.19, "beta": 81.33, "gamma": 70.58}, "sites": [["Mg", "2i", 0.2162, 0.1607, 0.2326], ["H", "2i", 0.052, 0.571, 0.1449], ["H", "2i", -0.076, 0.9592, 0.3618], ["H", "2i", 0.0675, 0.3548, 0.6235], ["H", "2i", 0.0623, 0.9235, 0.0776], ["H", "2i", 0.1451, 0.2264, 0.8133], ["H", "2i", 0.137, 0.6109, 0.569], ["H", "2i", 0.136, 0.7007, 0.9055], ["H", "2i", 0.1895, 0.5609, 0.3261], ["H", "2i", 0.1811, 0.1942, 0.4641], ["H", "2i", 0.1737, 0.3251, 0.0128], ["H", "2i", 0.2825, 0.7506, 0.5903], ["H", "2i", 0.2661, 0.8257, 0.8092], ["H", "2i", 0.1581, 0.8535, 0.4112], ["H", "2i", 0.282, 0.7369, 0.0934], ["H", "2i", 0.3619, 0.2895, 0.4062], ["H", "2i", 0.312, -0.0024, 0.9578], ["H", "2i", 0.3921, 0.4189, 0.8553], ["H", "2i", 0.3497, 0.3541, 0.6696], ["H", "2i", 0.3975, 0.3182, 0.0541], ["H", "2i", 0.3883, 1.029, 0.6233], ["H", "2i", 0.4704, 0.1106, 0.8866], ["H", "2i", 0.5268, 0.4576, 0.6101], ["H", "2i", 0.4303, 0.8762, 0.4336], ["H", "2i", 0.537, 0.5577, 0.7982], ["C", "2i", 0.0118, 0.6999, 0.1906], ["C", "2i", 0.052, 0.6728, 0.3174], ["C", "2i", 0.0703, 0.8555, 0.3423], ["C", "2i", 0.1371, 0.8173, 0.1377], ["C", "2i", 0.2239, 0.6425, 0.6286], ["C", "2i", 0.222, 0.7021, 0.8199], ["C", "2i", 0.3144, 0.1696, 0.3986], ["C", "2i", 0.3005, 0.2341, 0.0534], ["C", "2i", 0.4007, 0.5289, 0.7931], ["C", "2i", 0.3881, 0.479, 0.6686], ["C", "2i", 0.4127, 0.07, 0.9746], ["C", "2i", 0.4736, -0.0013, 0.4383], ["O", "2i", 0.0932, 0.7092, 0.7345], ["O", "2i", 0.1719, 0.9066, 0.235]], "relaxed_in": "r²SCAN+rVV10", "starting_structure": "a measured one from the Crystallography Open Database"}, "ground_state": {"method": "r²SCAN+rVV10", "program": "dft", "energy_above_hull_meV_per_atom": 224, "magnetic_order": "none"}, "notes_on_the_results": {"notes": ["Without the coupling, neither edge is a threefold level that lies clear of the other bands, so no split-off energy is given.", "The remaining notes are on the crystal's structure and ground state.", "The crystal's relaxation moved far from the starting structure.", "Its volume ends 8% smaller than in the measured structure from which it began. The calculation leaves out thermal and zero-point expansion."]}, "run_times": {"this_property": ["r²SCAN single point, 2 runs (78 atoms): 11 s (18 k-points) and 26 s (75 k-points) on 16 vCPUs (AMD EPYC).", "r²SCAN single point with band energies, 3 runs (78 atoms, 18 k-points): from 16 s (bands at 15 k-points) to 27 s (bands at 54 k-points) on 16 vCPUs (AMD EPYC), summing to 63 s.", "r²SCAN+SOC single point with band energies (78 atoms, 18 k-points, with a search for the band edges over many further k-points): 48 s on 16 vCPUs (AMD EPYC).", "Together these used 39 vCPU-minutes."]}}